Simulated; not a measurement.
{"formula": "BaTaO2N", "space_group": "P4mm", "property": "effective masses", "method": {"name": "r²SCAN without spin–orbit coupling or phonons, as the bare bands' conductivity masses, averaged over each edge's carriers at 300 K", "program": "The DFT code and BoltzTraP2 26.3.1", "known_error": "In our tests against HSE06 with spin–orbit coupling, r²SCAN's mean masses were 8% off for the electrons of 12 semiconductors and 13% off for the holes of nine, which were mostly too light."}, "notes": ["A carrier's mass is the harmonic mean over directions.", "The distance to the next band is the least at one k-point, among the states within 0.1 eV of the edge.", "Spin–orbit coupling on its heavy atoms can change the masses markedly.", "The remaining notes are on the crystal's structure and ground state.", "The gap in r²SCAN is typically 20 to 30% too narrow, by our tests."], "structure": {"cell": {"a": 4.056, "c": 4.333}, "sites": [["Ba", "1a", 0, 0, 0], ["Ta", "1b", 0.5, 0.5, 0.4823], ["O", "2c", 0.5, 0, 0.5399], ["N", "1b", 0.5, 0.5, 0.057]], "relaxed_in": "r²SCAN", "starting_structure": "a calculated one from the Open Quantum Materials Database"}, "values": {"electron_mass_mₑ": 0.53, "electron_masses_by_direction_mₑ": {"in the ab plane": 0.37, "along c": 5.7}, "electron_density_of_states_mass_mₑ": 0.88, "effective_density_of_conduction_states_at_300_K_per_cm3": 2.1e+19, "conduction_bottom_at": "Γ", "distance_to_the_next_conduction_band_eV": 1.38, "hole_mass_mₑ": 0.98, "hole_masses_by_direction_mₑ": {"in the ab plane": 2.4, "along c": 0.45}, "hole_density_of_states_mass_mₑ": 6.0, "effective_density_of_valence_states_at_300_K_per_cm3": 3.7e+20, "valence_top_at": "A", "distance_to_the_next_valence_band_eV": 0.0}, "ground_state": {"method": "r²SCAN", "program": "dft", "energy_above_hull_meV_per_atom": 48, "magnetic_order": "none"}, "notes_on_the_results": {"notes": ["Two bands meet at the valence top, to within 5 meV.", "The remaining notes are on the crystal's structure and ground state.", "The crystal lies 48 meV per atom above another structure of this formula, one from our own calculations in space group P3_121."]}, "run_times": {"this_property": ["r²SCAN single point with band energies, 6 runs (5 atoms, 128 k-points): from 9 s (bands at 80 k-points) to 25 s (bands at 254 k-points) on 4 vCPUs (AMD EPYC), summing to 81 s.", "BoltzTraP2, band interpolation and Boltzmann transport (5 atoms, 4 bands, 829 irreducible k-points): 55 s on 4 vCPUs (AMD EPYC).", "Together these used 9.1 vCPU-minutes."]}}